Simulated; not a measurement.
{"formula": "C18H17NO4", "space_group": "P-1", "property": "electric field gradients and quadrupole couplings", "method": {"name": "r²SCAN+rVV10", "program": "dft", "known_error": "In our tests on 74 crystals, 83 quadrupole couplings of various elements lay typically 10% from the measured ones, and within 25% four times in five, though small ones can be far off."}, "notes": ["The gradients are for atoms at rest. Vzz is the tensor's principal value of largest size. A coupling is the size of eQVzz/h, for the isotope's tabulated quadrupole moment Q (Stone, IAEA, INDC(NDS)-0833, 2021). A site's number counts its element's sites in the structure's order.", "Our tests had no ²H, and no ¹⁴N in a molecule. Where water or a CH₃, NH₃ or NH₄ group turns, a measured coupling is an average, and can be far smaller.", "The remaining notes are on the crystal's structure and ground state.", "In a crystal of molecules, the gap in r²SCAN+rVV10 was typically 35 to 45% narrower than by G₀W₀ in our tests."], "caution": "Some of these results are doubtful; see the notes after them.", "structure": {"cell": {"a": 7.335, "b": 9.71, "c": 11.217, "alpha": 92.06, "beta": 98.57, "gamma": 109.35}, "sites": [["C", "2i", 0.0122, 0.3919, 0.1667], ["C", "2i", 0.0377, 0.3734, 0.2908], ["C", "2i", 0.0661, 0.7739, 0.541], ["C", "2i", 0.073, 0.3263, 0.5397], ["C", "2i", 0.0904, 0.753, 0.6675], ["C", "2i", 0.1357, 0.7108, 0.9137], ["C", "2i", 0.1862, 0.4779, 0.3784], ["C", "2i", 0.1663, 0.0329, 0.1711], ["C", "2i", 0.2406, 0.8555, 0.7505], ["C", "2i", 0.2091, 0.0322, 0.3066], ["C", "2i", 0.263, 0.8345, 0.8723], ["C", "2i", 0.2528, 0.3453, 0.9141], ["C", "2i", 0.335, 0.6093, 0.3731], ["C", "2i", 0.343, 0.5625, 0.57], ["C", "2i", 0.3883, 0.6831, 0.2643], ["C", "2i", 0.3837, 0.2694, 0.872], ["C", "2i", 0.4321, 0.6619, 0.4934], ["C", "2i", 0.4158, 0.1957, 0.472], ["H", "2i", 0.0988, 0.3171, 0.6359], ["H", "2i", 0.1083, 0.4877, 0.1332], ["H", "2i", 0.0694, 0.9247, 0.1307], ["H", "2i", 0.0773, 0.0114, 0.3476], ["H", "2i", 0.1625, 0.8723, 0.5112], ["H", "2i", 0.1529, 0.697, 1.0097], ["H", "2i", 0.0961, 0.1132, 0.1461], ["H", "2i", 0.1208, 0.3284, 0.8475], ["H", "2i", 0.2071, 0.3021, 0.9974], ["H", "2i", 0.2781, 0.9515, 0.3329], ["H", "2i", 0.3376, 0.9508, 0.7165], ["H", "2i", 0.3307, 0.4632, 0.9327], ["H", "2i", 0.3018, 0.0586, 0.1337], ["H", "2i", 0.3066, 0.1524, 0.8465], ["H", "2i", 0.378, 0.9143, 0.9364], ["H", "2i", 0.3723, 0.5634, 0.667], ["H", "2i", 0.5113, 0.2819, 0.9409], ["O", "2i", 0.297, 0.7494, 0.2062], ["O", "2i", 0.3451, 0.1765, 0.3532], ["O", "2i", 0.3625, 0.1039, 0.5427], ["O", "2i", 0.4509, 0.3361, 0.7657], ["N", "2i", 0.1962, 0.4514, 0.5008]], "relaxed_in": "r²SCAN+rVV10", "starting_structure": "a measured one from the Crystallography Open Database"}, "values": {"sites": {"C1": {"Vzz_1e21_V_per_m2": 2.55, "asymmetry": 0.25}, "C2": {"Vzz_1e21_V_per_m2": 2.32, "asymmetry": 0.49}, "C3": {"Vzz_1e21_V_per_m2": 2.56, "asymmetry": 0.35}, "C4": {"Vzz_1e21_V_per_m2": -2.98, "asymmetry": 0.2}, "C5": {"Vzz_1e21_V_per_m2": 2.64, "asymmetry": 0.18}, "C6": {"Vzz_1e21_V_per_m2": 3.1, "asymmetry": 0.03}, "C7": {"Vzz_1e21_V_per_m2": -2.06, "asymmetry": 0.97}, "C8": {"Vzz_1e21_V_per_m2": 0.68, "asymmetry": 0.34}, "C9": {"Vzz_1e21_V_per_m2": 3.0, "asymmetry": 0.18}, "C10": {"Vzz_1e21_V_per_m2": 4.91, "asymmetry": 0.14}, "C11": {"Vzz_1e21_V_per_m2": 2.78, "asymmetry": 0.25}, "C12": {"Vzz_1e21_V_per_m2": 0.68, "asymmetry": 0.11}, "C13": {"Vzz_1e21_V_per_m2": -0.48, "asymmetry": 0.25}, "C14": {"Vzz_1e21_V_per_m2": -2.28, "asymmetry": 0.45}, "C15": {"Vzz_1e21_V_per_m2": 3.4, "asymmetry": 0.99}, "C16": {"Vzz_1e21_V_per_m2": 4.83, "asymmetry": 0.11}, "C17": {"Vzz_1e21_V_per_m2": 0.85, "asymmetry": 0.7}, "C18": {"Vzz_1e21_V_per_m2": -3.19, "asymmetry": 0.92}, "H1": {"Vzz_1e21_V_per_m2": 2.91, "asymmetry": 0.11, "isotope": "2H", "quadrupole_coupling_size_MHz": 0.201, "highest_NQR_line_MHz": 0.156}, "H2": {"Vzz_1e21_V_per_m2": 2.9, "asymmetry": 0.08, "isotope": "2H", "quadrupole_coupling_size_MHz": 0.201, "highest_NQR_line_MHz": 0.155}, "H3": {"Vzz_1e21_V_per_m2": 2.85, "asymmetry": 0.03, "isotope": "2H", "quadrupole_coupling_size_MHz": 0.197, "highest_NQR_line_MHz": 0.149}, "H4": {"Vzz_1e21_V_per_m2": 2.65, "asymmetry": 0.08, "isotope": "2H", "quadrupole_coupling_size_MHz": 0.183, "highest_NQR_line_MHz": 0.141}, "H5": {"Vzz_1e21_V_per_m2": 2.75, "asymmetry": 0.08, "isotope": "2H", "quadrupole_coupling_size_MHz": 0.19, "highest_NQR_line_MHz": 0.146}, "H6": {"Vzz_1e21_V_per_m2": 2.81, "asymmetry": 0.05, "isotope": "2H", "quadrupole_coupling_size_MHz": 0.194, "highest_NQR_line_MHz": 0.148}, "H7": {"Vzz_1e21_V_per_m2": 2.8, "asymmetry": 0.03, "isotope": "2H", "quadrupole_coupling_size_MHz": 0.193, "highest_NQR_line_MHz": 0.146}, "H8": {"Vzz_1e21_V_per_m2": 2.76, "asymmetry": 0.03, "isotope": "2H", "quadrupole_coupling_size_MHz": 0.191, "highest_NQR_line_MHz": 0.145}, "H9": {"Vzz_1e21_V_per_m2": 2.79, "asymmetry": 0.03, "isotope": "2H", "quadrupole_coupling_size_MHz": 0.193, "highest_NQR_line_MHz": 0.146}, "H10": {"Vzz_1e21_V_per_m2": 2.65, "asymmetry": 0.07, "isotope": "2H", "quadrupole_coupling_size_MHz": 0.183, "highest_NQR_line_MHz": 0.141}, "H11": {"Vzz_1e21_V_per_m2": 2.79, "asymmetry": 0.06, "isotope": "2H", "quadrupole_coupling_size_MHz": 0.193, "highest_NQR_line_MHz": 0.147}, "H12": {"Vzz_1e21_V_per_m2": 2.8, "asymmetry": 0.03, "isotope": "2H", "quadrupole_coupling_size_MHz": 0.194, "highest_NQR_line_MHz": 0.147}, "H13": {"Vzz_1e21_V_per_m2": 2.83, "asymmetry": 0.03, "isotope": "2H", "quadrupole_coupling_size_MHz": 0.196, "highest_NQR_line_MHz": 0.148}, "H14": {"Vzz_1e21_V_per_m2": 2.67, "asymmetry": 0.07, "isotope": "2H", "quadrupole_coupling_size_MHz": 0.184, "highest_NQR_line_MHz": 0.141}, "H15": {"Vzz_1e21_V_per_m2": 2.94, "asymmetry": 0.06, "isotope": "2H", "quadrupole_coupling_size_MHz": 0.203, "highest_NQR_line_MHz": 0.155}, "H16": {"Vzz_1e21_V_per_m2": 2.97, "asymmetry": 0.1, "isotope": "2H", "quadrupole_coupling_size_MHz": 0.205, "highest_NQR_line_MHz": 0.159}, "H17": {"Vzz_1e21_V_per_m2": 2.69, "asymmetry": 0.08, "isotope": "2H", "quadrupole_coupling_size_MHz": 0.186, "highest_NQR_line_MHz": 0.143}, "O1": {"Vzz_1e21_V_per_m2": -14.9, "asymmetry": 0.01, "isotope": "17O", "quadrupole_coupling_size_MHz": 9.2, "highest_NQR_line_MHz": 2.76}, "O2": {"Vzz_1e21_V_per_m2": 15.3, "asymmetry": 0.42, "isotope": "17O", "quadrupole_coupling_size_MHz": 9.47, "highest_NQR_line_MHz": 2.75}, "O3": {"Vzz_1e21_V_per_m2": -14.3, "asymmetry": 0.12, "isotope": "17O", "quadrupole_coupling_size_MHz": 8.82, "highest_NQR_line_MHz": 2.64}, "O4": {"Vzz_1e21_V_per_m2": 15.1, "asymmetry": 0.37, "isotope": "17O", "quadrupole_coupling_size_MHz": 9.35, "highest_NQR_line_MHz": 2.73}, "N": {"Vzz_1e21_V_per_m2": -3.8, "asymmetry": 0.1, "Vzz_axis": "at 89° to its shortest bond (to C)", "isotope": "14N", "quadrupole_coupling_size_MHz": 1.88, "highest_NQR_line_MHz": 1.46}}}, "ground_state": {"method": "r²SCAN+rVV10", "program": "dft", "energy_above_hull_meV_per_atom": 185, "magnetic_order": "none"}, "notes_on_the_results": {"notes": ["By Löwdin's projections, N's p orbital along the axis of Vzz holds 1.43 electrons, and the two across it 1.20 each on average. These counts move charge from anions to cations, so they compare only between sites with like neighbours, and to about 0.03 electron. In our tests such counts followed large changes of a gradient, but not always those of about 10%.", "Where the asymmetry is near 1, Vzz's sign and axis say little.", "The remaining notes are on the crystal's structure and ground state.", "Its volume ends 7% smaller than in the measured structure from which it began. The calculation leaves out thermal and zero-point expansion."]}, "run_times": {"this_property": ["r²SCAN+rVV10 single point with electric field gradients (80 atoms, 60 k-points): 55 s on 16 vCPUs (Intel Xeon).", "r²SCAN+rVV10 single point (80 atoms, 60 k-points): 93 s on 16 vCPUs (Intel Xeon).", "Together these used 39 vCPU-minutes."]}}